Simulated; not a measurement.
{"formula": "Sc2HfZn5", "space_group": "I4/mmm", "property": "optical response and colour of a metal", "method": {"name": "r²SCAN", "program": "dft", "known_error": "In our tests on 21 metals, its reflectance near 633 nm missed the measured one by 4 percentage points in the median, but by 19 to 28 in copper, TiN and AuAl₂, and in an earlier test by 38 in VN."}, "notes": ["The spectrum is that of independent particles, without local fields or spin–orbit coupling. The free electrons' damping isn't calculated, but taken as 0.1 eV. The transitions between bands are smeared by 0.1 eV, and their lifetimes, which would smooth peaks and dips, are left out.", "A reflectance is a flat surface's at normal incidence, and the colour is that of its mirror reflection in daylight. They and ε are means over polarisations. The film is free-standing and has that mean ε, and the sunlight is AM1.5G. The sphere is far smaller than the wavelength, and a value for a range is a mean over photon energy. The dip is the lowest clear local minimum from 390 to 750 nm, and its place is only rough.", "These are the figures of the magnetic order that is given, and can change much with that order. The plasma energy and colour can be far off if the moments are false.", "The lowest plasmon is taken as the first energy at which ε₁ rises through zero with an ε₂ under 2, or under 5 if that zero is sharp. The strongest peak of energy loss can lie far higher. Over 8 eV ε₁ often grazes zero, so the plasmon can be many eV wide, and another zero could have counted. Its energy hasn't been tested against measurement."], "caution": "The crystal's structure or ground state is in some doubt; see the notes after the results.", "structure": {"cell": {"a": 4.512, "c": 13.309}, "sites": [["Sc", "4e", 0, 0, 0.2586], ["Hf", "2a", 0, 0, 0], ["Zn", "2b", 0, 0, 0.5], ["Zn", "8g", 0, 0.5, 0.1172]], "relaxed_in": "r²SCAN", "starting_structure": "a calculated one from the Alexandria database"}, "values": {"unscreened_plasma_energy_of_free_electrons_eV": 2.92, "polarisation_of_plasmon_and_onset": "none, as they are those of the mean ε", "lowest_plasmon_eV": 13.71, "interband_onset_eV": null, "reflectance_percent": {"450 nm": 50, "550 nm": 53, "633 nm": 54, "650 nm": 54}, "permittivity_at_633_nm": {"ε1": 2.2, "ε2": 23}, "dip_in_reflectance": {"wavelength_nm": 470, "reflectance_percent": 50}, "interband_ε2": {"0.5 eV": 53, "0.75 eV": 50, "1 eV": 37, "1.25 eV": 27, "1.5 eV": 24, "2 eV": 23, "3 eV": 15, "5 eV": 8.6}, "colour_CIELAB": {"L*": 78, "a*": 1, "b*": 3, "C*": 3}, "sunlight_absorbed_by_an_opaque_piece_percent": 44, "daylight_through_a_10_nm_film_percent": 23, "width_of_hyperbolic_range_eV": 0.0, "absorption_of_a_small_sphere_in_water_um2_per_um3": {"400 to 700 nm": 14, "700 to 1350 nm": 5.4}, "mean_interband_ε2_from_800_to_2500_nm": 38}, "ground_state": {"method": "r²SCAN", "program": "dft", "energy_above_hull_meV_per_atom": 78, "magnetic_order": "ferromagnetic", "kind_of_order_is_decided_in_this_method": false}, "notes_on_the_results": {"notes": ["The mean ε₁ first rises through zero at 0.48 eV, but with an ε₂ of 61 that is too damped to count as a plasmon. The lowest zero that is sharp, or has little loss, is the plasmon at 13.71 eV.", "The mean ε₂ of the transitions between bands is already over 1 at 0.3 eV, the lowest energy that is looked at, so no onset is given. A clear window, in which it stays under 1 just above the plasmon, is looked for only where the plasmon lies under 5 eV.", "At 633 nm, by axis, ε is 3.3 + 23i across c and −0.13 + 23i along c. Depending on the polarisation, it reflects 54% across c and 56% along c, a contrast of 3 points by the unrounded values.", "The absorption of a small sphere of it in water has no strong, clear peak between 0.5 and 5 eV, but rises to 60 μm² per μm³ by 5 eV. The sphere's plasmon needs ε₁ near −3.5 and a small ε₂.", "From 1.95 eV to 3.22 eV, ε₁ is negative for one polarisation and positive for another, and that is the widest of several such stretches. But to count as hyperbolic it has to be larger in size than ε₂ in both, and no such range is 0.05 eV wide. Within that stretch it comes nearest at 2.60 eV, where ε is 2.2 + 16i across c and −2.2 + 16i along c.", "The remaining notes are on the crystal's structure and ground state.", "The magnetic order is undecided, since a rougher run with opposed spins, which are slight within the atomic spheres, ended near or below parallel spins and wasn't followed up. DFT often gives a metal weak moments that the real one lacks, so this one's may not be real."]}, "run_times": {"this_property": ["r²SCAN single point with independent-particle optics (8 atoms, 800 k-points, 400-point k-mesh for the optics, 111 bands, k·p interpolation between the k-points, spin-polarised): 2.4 min on 4 vCPUs (AMD EPYC)."]}}